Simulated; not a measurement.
{"formula": "La3IrAu", "space_group": "Cmcm", "property": "relaxed structure and formation energy", "method": {"name": "r²SCAN", "program": "dft", "known_error": "On alloys and other crystals with few anions or none in our tests, it missed measured formation enthalpies by 0.05 eV per atom and volumes by 1.5% on average. Its competing phases and elements may have used any of our builds. Put on one zero, their energies agreed within 0.13 meV per atom in nine of ten, but about one magnetic run in fifty ended in another state."}, "notes": ["A learned potential took the relaxation's first steps, and DFT finished it. No distortion of lower symmetry was looked for, except any that an order of spins or orbitals brings, so the crystal may be unstable against one.", "The values with spin–orbit coupling rest on a further run, with no atom moved. All the others leave it out.", "The hull is built from a list of measured and predicted phases of these elements, in the same method. Most of those were relaxed by a learned potential and then loosely by DFT, which in a few left the potential's cell as it was.", "In our tests the cohesive energies of 22 transition metals missed by 0.4 eV per atom on average, and a compound carries its elements' errors in proportion.", "The states at the Fermi level are averaged over about 0.1 eV.", "A label such as La1 counts that element's sites, in the structure's order.", "The formation energy is relative to double hcp La, fcc Ir and fcc Au."], "caution": "Some of these results are doubtful; see the notes after them.", "values": {"formation_energy_eV_per_atom": -0.768, "energy_above_hull_meV_per_atom": 12, "cohesive_energy_eV_per_atom": 5.24, "band_gap_eV": 0.0, "states_at_fermi_level_per_eV_per_atom": 0.87, "unenhanced_sommerfeld_coefficient_mJ_per_K2_per_mol_of_atoms": 2.05, "density_g_per_cm3": 8.8, "volume_Å3_per_atom": 30.42, "magnetic_order": "none", "formation_energy_with_spin_orbit_eV_per_atom": -0.76, "band_gap_with_spin_orbit_eV": 0.0, "states_at_fermi_level_with_spin_orbit_per_eV_per_atom": 0.89, "dimensions_of_bonding": 3, "is_polar": false, "nearest_neighbours_Å": {"La–Ir": 2.86, "La–Au": 3.08}, "neighbours": {"La1": "2 Ir at 2.91 Å, 2 Au at 3.08 Å and 4 La at 4.01 Å", "La2": "2 Ir at 2.86 Å (95° apart), 3 Au (2 at 3.31 and 1 at 3.67 Å) and 10 La at 3.88 to 4.21 Å", "Ir": "6 La (4 at 2.86 and 2 at 2.91 Å) [octahedron, angles 85 to 95°]", "Au": "8 La (2 at 3.08, 4 at 3.31 and 2 at 3.67 Å)"}, "lowest_mixture_of_other_formulas": [{"formula": "La5IrAu2", "space_group": "Pnma", "share_of_atoms": 0.533, "formation_energy_eV_per_atom": -0.747, "structure_is_by_analogy": true}, {"formula": "La4Ir2Au", "space_group": "Pnma", "share_of_atoms": 0.467, "formation_energy_eV_per_atom": -0.819, "structure_is_by_analogy": true}], "energy_above_that_mixture_meV_per_atom": 12}, "structure": {"cell": {"a": 4.207, "b": 13.44, "c": 10.76}, "sites": [["La", "4c", 0, 0.0822, 0.25], ["La", "8f", 0, 0.3638, 0.0599], ["Ir", "4a", 0, 0, 0], ["Au", "4c", 0, 0.7497, 0.25]], "relaxed_in": "r²SCAN", "before_relaxation": {"source": "a calculated one from the Alexandria database", "space_group": "Cmcm", "cell": {"a": 4.215, "b": 13.398, "c": 10.809}, "sites": [["La", "4c", 0, 0.0789, 0.25], ["La", "8f", 0, 0.3626, 0.0601], ["Ir", "4a", 0, 0, 0], ["Au", "4c", 0, 0.7499, 0.25]]}}, "notes_on_the_results": {"notes": ["In a separate calculation of its elastic constants at 0 K, a strain lowered the structure's energy, so it came out mechanically unstable. These values are for it undistorted.", "Another structure of this formula, one built by analogy with a form of La₃IrSb, in space group Pnma, lies 4 meV per atom below the crystal, which counts as a tie, and its volume is about 3% smaller.", "The relaxed crystal is itself among the listed phases, one from Alexandria.", "No lower state came from starting with parallel or opposed spins."]}, "run_times": {"relaxation_and_ground_state": ["The learned potential PET-MAD, first guess at the structure, which DFT may not use (10 atoms): 11 s on 4 vCPUs (AMD EPYC).", "r²SCAN single point, 13 runs (10 atoms): from 17 s (120 k-points, light settings) to 59 s (120 k-points, spin-polarised, light settings) on 4 vCPUs (AMD EPYC), summing to 8.2 min.", "r²SCAN single point, 5 runs (spin-polarised, light settings): from 26 s (10 atoms, 120 k-points) to 32 s (20 atoms, 60 k-points) on 16 vCPUs (AMD EPYC), summing to 2.4 min.", "r²SCAN relaxation (10 atoms, 144 k-points, 6 steps): 17 s on 16 vCPUs (AMD EPYC).", "r²SCAN single point with band energies (10 atoms, 180 k-points, bands at 150 k-points): 21 s on 16 vCPUs (AMD EPYC).", "r²SCAN single point with density of states (10 atoms, 96 k-points, 768-point k-mesh for the density of states): 17 s on 16 vCPUs (AMD EPYC).", "r²SCAN+SOC single point with density of states (10 atoms, 96 k-points, 768-point k-mesh for the density of states): 57 s on 16 vCPUs (AMD EPYC).", "Together these used 1.7 vCPU-hours."]}}